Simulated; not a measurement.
{"formula": "HfP2S6", "space_group": "Fdd2", "property": "Seebeck coefficient against doping and temperature", "of": {"carriers": "holes"}, "method": {"name": "Boltzmann equation at a constant relaxation time, on HSE06's bands with spin–orbit coupling, as our own script fitted them to its levels and r²SCAN's", "program": "The DFT code and BoltzTraP2 26.3.1", "known_error": "In our only tests with gaps over 1 eV in r²SCAN, on three oxides and TiCoSb, whose gaps reach 2.2 eV, it fell short of all 14 measured coefficients, typically by a third. Our checks add no k-points between the lines that a note describes, so a value can occasionally be off by several times what they show, above all where many bands cross near an edge, as in a supercell."}, "notes": ["Each mass is that of one parabolic band with as many holes and the same conductivity or Seebeck coefficient.", "The values without an axis are for grains of all orientations side by side.", "While one sign of carrier conducts, the coefficient depends on how the relaxation time changes with energy, and not on its length. The second set of values has scattering in proportion to the density of states, which in doped crystals missed measurements by more, nearly always falling short, and sometimes had the wrong sign.", "The highest power factor is sought among the dopings of 10¹⁷ to 10²¹ per cm³ that give the coefficient the carriers' own sign, and leave the Fermi level within 0.5 eV of the gap.", "Doping only moves the Fermi level in the static crystal's bands, which is crude at 10²¹ per cm³. Phonon drag and polarons are left out, and whether the crystal can be so doped or so heated isn't calculated.", "The remaining notes are on the crystal's structure and ground state.", "The gap in r²SCAN+rVV10 is typically 20 to 30% too narrow, by our tests."], "structure": {"cell": {"a": 7.678, "b": 11.352, "c": 21.563}, "sites": [["Hf", "8a", 0, 0, 0], ["P", "16b", 0.1121, 0.0615, 0.1615], ["S", "16b", 0.0137, 0.2226, 0.9858], ["S", "16b", 0.0091, 0.2254, 0.1694], ["S", "16b", 0.012, 0.2726, 0.331]], "relaxed_in": "r²SCAN+rVV10", "starting_structure": "a calculated one from the Materials Project"}, "values": {"net_doping_per_cm3": [1e+18, 1e+19, 1e+20, 1e+21], "seebeck_coefficient_microvolt_per_K": {"300 K": [674, 476, 279, 89], "600 K": [729, 530, 332, 133], "900 K": [758, 559, 360, 161]}, "seebeck_coefficient_with_scattering_by_density_of_states_microvolt_per_K": {"300 K": [642, 444, 252, 80], "600 K": [717, 519, 322, 130], "900 K": [749, 550, 352, 154]}, "seebeck_coefficient_by_axis_microvolt_per_K": {"a": {"300 K": [678, 480, 282, 86], "600 K": [725, 526, 327, 125], "900 K": [753, 555, 356, 156]}, "b": {"300 K": [672, 474, 277, 89], "600 K": [733, 534, 336, 141], "900 K": [765, 567, 368, 170]}, "c": {"300 K": [673, 475, 278, 92], "600 K": [730, 531, 333, 134], "900 K": [756, 558, 359, 158]}}, "conductivity_over_relaxation_time_1e18_per_ohm_m_s": {"300 K": [0.013, 0.13, 1.3, 11], "600 K": [0.01, 0.1, 1.0, 8.8], "900 K": [0.0083, 0.083, 0.82, 7.2]}, "conductivity_over_relaxation_time_by_axis_1e18_per_ohm_m_s": {"a": {"300 K": [0.013, 0.13, 1.3, 11], "600 K": [0.01, 0.1, 1.0, 8.6], "900 K": [0.008, 0.08, 0.79, 6.9]}, "b": {"300 K": [0.01, 0.1, 0.98, 8.1], "600 K": [0.0079, 0.079, 0.78, 6.9], "900 K": [0.0066, 0.066, 0.65, 5.9]}, "c": {"300 K": [0.016, 0.16, 1.6, 13], "600 K": [0.013, 0.12, 1.2, 11], "900 K": [0.01, 0.1, 1.0, 8.9]}}, "fermi_level_below_the_valence_band_top_eV": {"300 K": [-0.14, -0.08, -0.02, 0.07], "600 K": [-0.34, -0.22, -0.1, 0.05], "900 K": [-0.55, -0.37, -0.19, 0.01]}, "conductivity_mass_in_electron_masses": {"300 K": [2.2, 2.2, 2.2, 2.6], "600 K": [2.8, 2.8, 2.8, 3.2], "900 K": [3.4, 3.4, 3.5, 3.9]}, "seebeck_mass_in_electron_masses": {"300 K": [4.1, 4.1, 4.0, 3.2], "600 K": [3.1, 3.1, 3.0, 2.6], "900 K": [2.6, 2.6, 2.5, 2.3]}, "highest_power_factor_over_relaxation_time_1e10_W_per_m_K2_s": {"300 K": 13, "600 K": 18, "900 K": 19}, "doping_at_that_power_factor_per_cm3": {"300 K": 3e+20, "600 K": 5e+20, "900 K": 7e+20}, "seebeck_coefficient_at_that_power_factor_microvolt_per_K": {"300 K": 176, "600 K": 189, "900 K": 191}, "gap_of_these_bands_eV": 3.23}, "ground_state": {"method": "r²SCAN+rVV10", "program": "dft", "energy_above_hull_meV_per_atom": 0, "magnetic_order": "none"}, "notes_on_the_results": {"notes": ["The bands are r²SCAN's, corrected by a fit to HSE06's own levels at 36 k-points. Near the edges the fit misses a point that is left out of it by about 3 meV, on average.", "The bands have a gap of 3.23 eV, against a gap of 2.60 eV in r²SCAN with spin–orbit coupling.", "Within 0.3 eV of their top, the valence bands have maxima at a point near k = (0.47, 0.3, 0) (4 valleys), at the zone-boundary point k = (0, 1, 0) (one valley, 0.13 eV lower), at a point near k = (0.17, 0.9, 1) (2 valleys, 0.26 eV lower) and at Γ (one valley, 0.28 eV lower). Here k is in the reciprocal axes of the conventional cell. Valleys with a barrier of under 15 meV between them count as one. Where two bands cross, the interpolation can make the crossing look like a valley.", "The sums count the calculated bands' states within 1.2 eV of the band edges, with BoltzTraP2's limit on the Fermi function's argument (fd._FD_XMAX) set to 60. For the second set, our script finds the mean squared velocity at each energy in bins of 0.005 meV, on up to eight randomly shifted k-meshes.", "BoltzTraP2 interpolated the bands from 500 k-points that symmetry leaves distinct, and misses further points near the edges by about 1 meV. The crystal's lattice planes lie up to 10.8 Å apart, so each k-point near a band edge was put on a line of 16 across the zone, at right angles to those planes. As a check, the sums were repeated with lines of half as many, and with a Fourier series that is smoother from one line to the next, each time with other random shifts. That changes the given tables of Seebeck coefficients and conductivities by 1% or less, with a coefficient's size taken as at least 86 μV/K and at most 500."]}, "run_times": {"this_property": ["r²SCAN single point, 2 runs (18 atoms): 12 s (24 k-points) and 31 s (96 k-points) on 4 vCPUs (AMD EPYC).", "r²SCAN single point with band energies, 2 runs (18 atoms, 24 k-points): 13 s (bands at 31 k-points) and 16 s (bands at 54 k-points) on 16 vCPUs (AMD EPYC).", "r²SCAN single point with band energies (18 atoms, 24 k-points, bands at 10 k-points): 20 s on 4 vCPUs (AMD EPYC).", "r²SCAN+SOC single point with band energies, 9 runs (18 atoms, 24 k-points): from 27 s (bands at 6 k-points) to 4.4 min (bands at 98 k-points) on 16 vCPUs, summing to 22 min.", "Gaussian-process model of a hybrid's correction to the bands, 3 runs: 2 to 3 s each on 4 vCPUs (AMD EPYC), summing to 7 s.", "HSE06+SOC single point with band energies, 3 runs (18 atoms, 15 k-points, light settings): from 4.1 min to 5.1 min (both of those: bands at 9 k-points) on 32 vCPUs (AMD EPYC), summing to 14 min.", "BoltzTraP2, band interpolation and Boltzmann transport, 3 runs (18 atoms, 32 bands): from 33 s (278 irreducible k-points) to 37 s (500 irreducible k-points) on 4 vCPUs (AMD EPYC), summing to 1.7 min.", "BoltzTraP2, band interpolation and search for valleys (18 atoms, 32 bands, 115 irreducible k-points): 3 s on 4 vCPUs (AMD EPYC).", "Together these used 13 vCPU-hours."]}}